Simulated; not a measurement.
{"step": "Al(N(CH3)2)Cl* → AlCl* + N(CH3)2*", "face": "D0₂₃-ZrAl₃(110)", "about": "Part of a network of reactions for the thermal atomic layer deposition of ZrAl3 on itself. The slab was cut from the crystal at rev-vdW-DF2's lattice (a = 4.007, c = 17.296 Å), and is 8.6 Å thick, with its lowest 57% of atoms held and Al outermost. In rev-vdW-DF2 it had the lowest surface energy of 26 endings of 5 low-index faces that aren't polar, each in its smallest cell, at chemical potentials midway between those of the film's equilibria with its two neighbouring solids. In rev-vdW-DF2's tests of this slab with Cl, CO and an adatom, a finer k-mesh than the energies' moved an energy of adsorption by up to 0.03 eV (1.9%), a wider cell (where the site was the same) by 0.01 eV (0.7%), and more held layers by 0.05 eV (3.6%), where the percentages are of those energies' mean size. The film is taken to be this form of the crystal, though it may grow in another, or be amorphous.", "method": "Plane-wave PAW DFT in our DFT code. rev-vdW-DF2 made the structures and vibrations, from starts that learned potentials proposed, and r²SCAN+rVV10, optB88-vdW and RPBE are single points on those structures. optB88-vdW is close kin to rev-vdW-DF2, so their agreement shows little, and RPBE has no dispersion, so it binds large fragments too weakly. A star marks what is adsorbed. Each fragment is alone in its cell on a clean face, where a film that grows is crowded and rough. Energies are electronic, with no zero-point energy unless they say so. The slab is Al66Zr18, with its lowest 48 atoms held, in a cell of 1.47 nm² by 25 Å, with a dipole correction. Its k-mesh is 2×2 shifted for structures and 3×3 shifted for energies, which are extrapolated from a Gaussian smearing of 0.2 eV. Each energy had a search for lower electronic states. rev-vdW-DF2's also tested for a magnet, and the other methods have spin only where it found one. Wavenumbers are with the slab held still, so by the reduced mass the stretch of a bond to one of its atoms is too low, by up to about half where that atom is much the lighter. Reactants and products are each at their lowest found, and apart, from runs that aren't among those timed here. Atoms count as bonded within 1.22 times the sum of their covalent radii plus 0.1 Å, and hollows of different stacking aren't told apart.", "search": "The learned potential PET-MAD began 18 scans and 40 guesses with the bonds half made, and refined the lowest, which it also tried at 24 other places. Another learned potential climbed from 32 copies of the lowest tops. DFT tried 2 of the lowest paths, and a lower one may exist. Moves between sites and conformers are taken to be faster than the step. One calculator jumped between all these structures, which is the likely cause of any warning on its trajectory's energy.", "known_errors": ["Against 15 barriers of small molecules on Ru, Rh, Ir and NiAl, derived from measurements (three are those of functionals that match molecular beams, one of them RPBE), the mean absolute error was 0.41 eV (46% of the mean size) in rev-vdW-DF2, 0.50 (55%) in r²SCAN+rVV10, 0.35 (39%) in optB88-vdW and 0.16 (18%) in RPBE. On average rev-vdW-DF2 put the 7 from the gas 0.56 eV (77%) too low, the 5 splittings on the surface 0.29 eV (31%) too low and the 3 recombinations 0.28 eV (22%) too high. In rev-vdW-DF2, 29 differences between them of over 0.2 eV (0.87 on average) were 58% off, and 86% had the right sign. So rev-vdW-DF2 missed our pass mark (0.2 eV and 25%, with differences under 50% off and 85% right in sign). RPBE met it. Trends between faces are barely tested. No measured case had a halogen, a precursor or a large ligand, or was on Mo or a silicide.", "In all 26 whole reactions that were checked against tabulated enthalpies (of metal halides, carbonyls and RuO₄), all four methods put the way from the gaseous precursor to the film too far uphill, by a mean 1.6 to 1.9 eV a molecule (47% to 57% of the mean size). Their spread doesn't show this error, and how it's shared among the steps is unknown.", "A random 162 steps were searched again on PET-MAD alone, about three times as hard and from another seed. In rev-vdW-DF2 its top was over 0.1 eV lower (about 14% of a typical barrier) in 24, and that much higher in 11. Only 10 of the lower ones were converged saddles that lead to the products, and those were at most 0.5 eV lower.", "As a test of the program alone, VASP made r²SCAN+rVV10 single points on the same structures for 1099 steps of smaller fragments without spin. Its barriers differed from our DFT code's by a mean 0.004 eV (0.6% of their mean size), and by at most 0.03."], "outcome": "The top is a saddle that was converged on DFT's forces, with a negative curvature along its mode. DFT relaxations from its two sides gave the structures before and after it. Those could stop at 0.05 eV/Å, so either may be a shelf and no true minimum.", "top_above_the_reactants_eV": {"rev-vdW-DF2": 0.9, "r²SCAN+rVV10": 0.98, "optB88-vdW": 0.91, "RPBE": 0.78, "range": "0.20 eV, 22% of their mean size (0.08 eV without RPBE)"}, "reaction_energy_eV": {"rev-vdW-DF2": 0.17, "r²SCAN+rVV10": 0.11, "optB88-vdW": 0.21, "RPBE": 0.06, "range": "0.15 eV, 109% of their mean size (0.10 eV without RPBE)", "signs": "agree"}, "rates": {"about": "By transition-state theory, at kT/h over the highest in free energy of the top and the two sides, with no tunnelling, diffusion or count of equivalent paths. Where two fragments meet, a constant is per site, and is to be multiplied by both coverages. The adsorbate's atoms vibrate harmonically on a rigid slab, with imaginary modes and those under 50 cm⁻¹ raised to that, which understates the entropy of what is loosely bound.", "°C": [200, 300, 400], "forward": {"rev-vdW-DF2_zero_point_change_to_the_top_eV": -0.04, "rev-vdW-DF2_prefactor_over_the_top_at_300_°C_per_s": "2.2e+13", "log10_rate_constant_per_s": {"rev-vdW-DF2": [4.2, 5.8, 7.0], "r²SCAN+rVV10": [3.4, 5.1, 6.4], "optB88-vdW": [4.1, 5.7, 6.9], "RPBE": [5.4, 6.9, 7.9], "range": [2.0, 1.8, 1.5], "range_without_RPBE": [0.8, 0.7, 0.6]}}, "backward": {"rev-vdW-DF2_zero_point_change_to_the_top_eV": -0.03, "rev-vdW-DF2_prefactor_over_the_top_at_300_°C_per_s": "1.2e+13", "log10_rate_constant_per_s": {"rev-vdW-DF2": [5.6, 6.9, 7.9], "r²SCAN+rVV10": [4.1, 5.7, 6.8], "optB88-vdW": [5.9, 7.2, 8.1], "RPBE": [5.7, 7.0, 7.9], "range": [1.8, 1.5, 1.3], "range_without_RPBE": [1.8, 1.5, 1.3]}}}, "in_rev-vdW-DF2": {"apart": {"Al(N(CH3)2)Cl*": "Al to 4 Al and 1 Zr; N to 1 Al", "AlCl*": "Al to 5 Al", "N(CH3)2*": "N to 2 Al"}, "along_the_path": {"before": {"eV_against_the_top_on_the_structures_mesh": -0.81, "parting_Al1–N6_Å": 1.97, "bonded": "Al to 4 Al and 1 Zr; N to 1 Al"}, "top": {"eV_against_the_top_on_the_structures_mesh": 0.0, "parting_Al1–N6_Å": 3.07, "bonded": "Al to 4 Al and 1 Zr; N to 1 Al"}, "after": {"eV_against_the_top_on_the_structures_mesh": -0.77, "parting_Al1–N6_Å": 4.05, "bonded": "Al to 3 Al and 1 Zr; N to 2 Al"}}, "at_the_top": {"bonds_to_the_slab_Å": {"Al1–Zr(s)": [2.67], "Al1–Al(s)": [2.81, 2.92, 2.92, 3.17], "N6–Al(s)": [1.86]}, "own_bonds_Å": {"C2–N6": 1.46, "N6–C7": 1.46, "Al1–Cl11": 2.12}, "bader_charge_e": -0.97, "bader_charges_e": {"Al1": 0.6, "C2": 0.33, "N6": -1.39, "C7": 0.32, "Cl11": -0.81}, "work_function_eV": {"clean": 4.21, "with_it": 4.27}, "d_band_centre_of_the_bonded_atoms_when_clean_eV": 1.24, "largest_move_of_a_slab_atom_Å": 0.18, "wavenumbers_cm-1": "129i 41 51 69 101 115 138 161 172 222 236 267 282 490 522 934 1039 1068 1113 1133 1227 1387 1409 1412 1426 1442 1461 2855 2868 2901 2909 2963 2986", "structure_Å": "Al1 0.00 0.00 1.18; C2 3.61 -0.76 2.85; H3 2.95 -0.95 3.72; H4 4.56 -0.36 3.24; H5 3.81 -1.72 2.36; N6 2.97 0.17 1.93; C7 2.71 1.45 2.57; H8 3.65 1.94 2.91; H9 2.21 2.15 1.87; H10 2.07 1.33 3.46; Cl11 -0.55 -0.01 3.23; Zr(s) 0.25 0.16 -1.47; Al(s) 2.71 -0.35 0.16; Al(s) 0.78 -2.44 0.03; Al(s) -2.41 0.72 -0.32; Al(s) -0.33 2.78 -0.31"}}, "run_times": ["a search for a fragment's poses with the learned potential PET-MAD (95 atoms): 698 s on 16 vCPUs (AMD EPYC).", "a search for a step's saddles with the learned potential PET-MAD (95 atoms): 2,351 s on 16 vCPUs (Intel Xeon).", "rev-vdW-DF2 search for a saddle and its ends in our DFT code, with the learned potential PET-MAD choosing the steps (95 atoms): 901 s on 16 vCPUs (Intel Xeon).", "rev-vdW-DF2 relaxation of a slab in our DFT code (84 atoms): 34 s on 16 vCPUs (Intel Xeon).", "rev-vdW-DF2 single point on a slab in our DFT code, with a search for lower electronic states, 3 runs (84 to 95 atoms): 63 to 405 s each on 16 vCPUs (AMD EPYC, Intel Xeon).", "r²SCAN+rVV10 single point on a slab in our DFT code, with a search for lower electronic states, 2 runs (84 to 95 atoms): 99 to 350 s each on 16 vCPUs (AMD EPYC, Intel Xeon).", "optB88-vdW single point on a slab in our DFT code, with a search for lower electronic states, 2 runs (84 to 95 atoms): 56 to 143 s each on 16 vCPUs (AMD EPYC, Intel Xeon).", "RPBE single point on a slab in our DFT code, with a search for lower electronic states, 2 runs (84 to 95 atoms): 31 to 67 s each on 16 vCPUs (AMD EPYC, Intel Xeon).", "searches for saddles and their ends with a learned potential, and not DFT (95 atoms): 40 s on one shared H100.", "rev-vdW-DF2 force constants of an adsorbate by finite differences in our DFT code, 2 runs (95 atoms): 561 to 783 s each on 16 vCPUs (AMD EPYC)."]}